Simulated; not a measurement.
{"formula": "La3Pt4Si4", "space_group": "Immm", "property": "electric field gradients and quadrupole couplings", "method": {"name": "r²SCAN", "program": "our DFT code", "known_error": "In our tests on 74 crystals, 83 quadrupole couplings of various elements lay typically 10% from the measured ones, and within 25% four times in five, though small ones can be far off."}, "notes": ["The gradients are for atoms at rest. Vzz is the tensor's principal value of largest size. A coupling is the size of eQVzz/h, for the isotope's tabulated quadrupole moment Q (Stone, IAEA, INDC(NDS)-0833, 2021). A site's number counts its element's sites in the structure's order. The gradients are calculated with harder PAW data than usual, which can change the gradients at elements other than Pt by about a tenth.", "Spin–orbit coupling is left out, which can move the gradients at and beside Pt. In our tests it moved some heavy elements' by next to nothing, and Bi's in Bi₂Se₃ by over half."], "caution": "Some of these results are doubtful; see the notes after them.", "structure": {"cell": {"a": 4.269, "b": 4.318, "c": 24.384}, "sites": [["La", "2a", 0, 0, 0], ["La", "4j", 0.5, 0, 0.1464], ["Pt", "4i", 0, 0, 0.2467], ["Pt", "4j", 0.5, 0, 0.4016], ["Si", "4i", 0, 0, 0.4503], ["Si", "4j", 0.5, 0, 0.3021]], "relaxed_in": "r²SCAN", "starting_structure": "a calculated one from the Alexandria database"}, "values": {"sites": {"La1": {"Vzz_1e21_V_per_m2": -3.34, "asymmetry": 0.86, "isotope": "139La", "quadrupole_coupling_size_MHz": 16.6, "highest_NQR_line_MHz": 3.28}, "La2": {"Vzz_1e21_V_per_m2": -4.53, "asymmetry": 0.2, "isotope": "139La", "quadrupole_coupling_size_MHz": 22.6, "highest_NQR_line_MHz": 4.82}, "Si1": {"Vzz_1e21_V_per_m2": 1.76, "asymmetry": 0.36}, "Si2": {"Vzz_1e21_V_per_m2": 1.04, "asymmetry": 0.65}}}, "ground_state": {"method": "r²SCAN", "program": "our DFT code", "energy_above_hull_meV_per_atom": 21, "magnetic_order": "none"}, "notes_on_the_results": {"notes": ["At Pt1, a coarser mesh of k-points changes the gradient by 15%.", "By Löwdin's projections, Pt1's d orbitals hold 8.98 electrons, and dxy + dx²−y² − (dxz + dyz)/2 − dz² is +0.03, with z along the axis of Vzz; Pt2's d orbitals hold 8.98 electrons, and dxy + dx²−y² − (dxz + dyz)/2 − dz² is −0.12, with z along the axis of Vzz. These counts move charge from anions to cations, so they compare only between sites with like neighbours, and to about 0.03 electron. A positive imbalance makes Vzz more positive, but uneven p orbitals, which aren't counted, often outweigh it.", "The gradient at Pt1 and Pt2 is what is left of large parts that cancel. In our repeats of gradients over 0.3 × 10²¹ V/m² that passed our other checks, our DFT code's and VASP's sizes differed by over a quarter at 3 of 36 sites of Pd and 12 of 55 of Pt.", "At La1, La2, Si1 and Si2, a coarser mesh of k-points may change the gradient by up to a quarter, or by 0.04 × 10²¹ V/m² where it is small.", "Where the asymmetry is near 1, Vzz's sign and axis say little."]}, "run_times": {"this_property": ["Our DFT code, r²SCAN single point with electric field gradients (11 atoms, 880 k-points, 800 eV cutoff): 1.7 min on 16 vCPUs (AMD EPYC).", "Our DFT code, r²SCAN single point with electric field gradients (11 atoms, 400 k-points, 800 eV cutoff): 2.6 min on 4 vCPUs (AMD EPYC).", "Our DFT code, r²SCAN single point (11 atoms, 400 k-points): 46 s on 4 vCPUs (AMD EPYC).", "Together these used 41 vCPU-minutes."]}}